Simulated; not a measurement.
{"what": "Modifying a surface, as before an etch: added HCl, on a rearranged form of hydroxylated tetragonal SrTiO₃(001), SrO-ended, with OH that bridge two Sr and lattice OH", "coverage": "8 HCl molecules in the cell, which is 6.6 per nm², or 2 for each (1×1) cell of the unreconstructed face (a tetragonal cell, with twice the cubic one's area)", "series": "The coverage changes, through 1, 2, 4, 6 and 8 in the cell.", "method": "Plane-wave PAW DFT in our DFT code, with a smooth cutoff centred on 570 eV, a Γ-centred 2×2 mesh, a dipole correction, and Gaussian smearing of 0.02 eV, extrapolated to zero. Slabs and gases were relaxed in r²SCAN+rVV10. RPBE, rev-vdW-DF2 and HSE06 are single points on the r²SCAN+rVV10 structures and lattice, and of those only rev-vdW-DF2 has dispersion. The cell keeps the untreated lattice, so a modified layer can be strained. Energies have no zero-point, thermal or spin–orbit terms, and none is a barrier. Each slab's energy had a search for lower electronic states, spin-polarised ones included (a lighter one in HSE06). Each gas is the lowest of a few shapes, in each functional's own lowest spin, which needn't be the measured ground state.", "starting_surface": "Sr₂₄Ti₁₆H₁₆O₆₄, over 121.1 Å². The slab was cut from the bulk crystal, with 5 planes, of which the lowest 2 are held. Water was split on it, at places that were sought with the learned potential PET-MAD and ranked in r²SCAN+rVV10. Its back has the same ending, which is held too. This slab is the plain cut of the crystal's low-temperature form, and leaves out any reconstruction of the real face. Its octahedra have turned to tilt mainly about an axis in the plane, unlike the bare slab's. Its indices are the cubic cell's. All that, and any count in its name, describes the surface as it was first made. A further search with nothing added, on learned potentials and then in DFT, found a rearranged form, which is the start here. Its energy against the first, in eV a cell, is -0.54 in r²SCAN+rVV10, -0.67 in RPBE and -0.52 in rev-vdW-DF2. Back bonds broken: none. New ones: none. A real surface needn't have this form.", "search": "Basin hopping with short anneals, on the learned potentials PET-MAD-XS and PET-MAD-S (1.6), which have no spin, tried 18,267 structures, with the added atoms on the surface, in its bonds and beneath it. From the lowest, 400 more were tried on another learned potential. The lowest from a search that began on the surface as it was first made was a start and a candidate too. The lowest structures at a neighbouring coverage (after a further search) and with other added elements were also tried here, first on a learned potential. The surface's own atoms could move, but none was added or lost. A structure didn't count if a molecule had come off (but for a hydride that hydrogen bonds hold), if two like added atoms had bonded, if one lay among the held atoms, or if it stood over 6 Å above the starting top. DFT calculated 22 of them and relaxed 17, with PET-MAD-S choosing the optimiser's steps. The lowest in this cell needn't be the real surface's form, nor one that it can reach.", "known_errors": "This surface's values haven't been checked against measurements. On elemental metals, r²SCAN+rVV10 overbound 14 measured adatoms by a mean 12% of their bonds (0.41 eV), and RPBE erred by 5%. Against nine measured enthalpies of reactions among main-group gases, the bare electronic energies were off by a mean 2% (0.16 eV) in r²SCAN+rVV10, 8% in RPBE, 5% in rev-vdW-DF2 and 2% in HSE06. Against four of tungsten's fluorides, which also lack spin–orbit coupling, r²SCAN+rVV10 overbound by a mean 7% (0.9 eV). Removal energies haven't been checked against measurements, and aren't etch rates. They can jump by several eV between coverages, with how well the hole heals. Of about 1,600 whose remaining atoms another calculation also reached, a fifth were over 10% lower with the rest in its lowest known form. RPBE's removal energies can be far below the others'. In one test each on Si, TiN and HfO₂, relaxing the slabs in RPBE at its own volume raised them by 1, 5 and 19% (up to 0.65 eV), which closed under a fifth of that difference. A second search, twice as hard and from another seed, ended over 0.05 eV a cell above or below the first in 3 of 78 plain overlayers, and in 33 of 76 rebuilt layers. Those 33 differed by a median 3% of the mean reaction energy (0.04 eV), and four by over 10%. On the same structures and one k-point, VASP differed from our DFT code by a mean 0.7% in both 173 reaction energies (0.01 eV) and 100 removal energies (0.03 eV). Lower structures can still have been missed. A rebuilt layer's shift of levels depends on the structure that its search ended in, which all the methods share. In 76 such layers a second search moved it by a mean 22% (0.24 eV) in r²SCAN+rVV10, and by up to 2 eV, with a change of sign. It moved 78 plain overlayers' shifts by a mean 4%, and seven of those by 0.05 to 0.5 eV.", "lowest_structure_in_r²SCAN+rVV10": "Back bonds broken in the cell: 14 (6 of them to the starting surface's bridging OH, NHₓ or F). Added atoms that lie beneath a neighbour, other than H on N, O or a halogen: 5. Atoms other than H, N, O, S and halogens that lie over 1.2 Å from the starting places that they best match: 2 Sr (up to 4.5 Å; 2 lifted by over 1.5 Å, and at most 4.0). Still whole: 0 of the 8 HCl. New bonds among the surface's own atoms: 1 Ti–O and 2 Sr–O. These changes count from the rearranged start. Of the back bonds of the surface as it was first made it breaks fewer (12), so some may only undo that rearrangement. New bonds to the starting surface's terminal groups aren't counted, though those can take part. Formed, and still on the surface: 4 H₂O (4 bonded to an atom of the surface).", "reaction_energies_eV (negative is downhill)": [{"reaction": "HCl(g) → HCl(surface, split or whole)", "mean_from_the_starting_surface": {"r²SCAN+rVV10": -1.72, "RPBE": -1.31, "rev-vdW-DF2": -1.56, "HSE06": -1.56}, "methods_on_its_sign": "they agree", "mean_from_6_to_8_in_the_cell": {"r²SCAN+rVV10": -1.52, "RPBE": -1.22, "rev-vdW-DF2": -1.38, "HSE06": -1.44}}], "taking_off_an_atom": {"about": "The energy to take one atom of the surface into the gas, alone or with ligands from within 5 Å. PET-MAD-S ranked up to 12 unlike atoms that have enough within that reach, mostly with only their own and the nearest others, and DFT relaxed what the easiest of those left behind. That had no further search, so each value is an upper bound on its reaction's energy in this cell. A lone atom was taken from a modified site. Bonds and moves are net changes, since a like atom can drop into the hole. Only these products were tried.", "from_this_surface": [{"leaves_as": "SrCl₂(g)", "its_unpaired_electrons_in_r²SCAN+rVV10": 0, "energy_eV": {"r²SCAN+rVV10": 3.87, "RPBE": 3.23, "rev-vdW-DF2": 3.75, "HSE06": 3.46}, "methods_on_the_sign": "they agree", "bonds_cut": {"Sr–O": 2, "Sr–Cl": 3}, "net_bonds_gained_by_the_rest": {"Sr–O": 4}, "its_ligands": "It had 2 of its 2 ligands already.", "atoms_tried": 2, "largest_move_of_the_rest_Å": 4.08}, {"leaves_as": "H₂O(g)", "its_unpaired_electrons_in_r²SCAN+rVV10": 0, "energy_eV": {"r²SCAN+rVV10": 1.1, "RPBE": 0.71, "rev-vdW-DF2": 1.02, "HSE06": 0.91}, "methods_on_the_sign": "they agree", "bonds_cut": {"Sr–O": 1}, "its_ligands": "It had 2 of its 2 ligands already.", "atoms_tried": 4, "largest_move_of_the_rest_Å": 0.29}]}, "the_modified_layer": {"about": "All in r²SCAN+rVV10, as means over each group. For the surface's own atoms, two numbers are the values before and after the modification. Bonds are judged by distance. A back bond joins two of the starting surface's atoms, other than H and terminal groups, and counts as broken once it's 25% longer or another atom has gone into it. ICOHP (more negative for a stronger covalent bond, and not a bond energy) and the bond order ICOBI come from our DFT code's own, still provisional projection, and compare only between bonds of the same elements. Bader's charges are left out where their basins are in doubt. Löwdin's depend on the projection, and show only trends. An H on an anion can lie near enough to Sr to count as bonded to it, here and in the removals, which is only a contact.", "added_atoms": [{"atoms": "2 Cl, bonded to 1 Sr", "height_over_those_Å": 2.69, "Bader_charge_e": -0.8, "Löwdin_charge_e": -0.68, "Cl–Sr": {"length_Å": 2.827, "ICOHP_eV": -1.41, "ICOBI": 0.2}}, {"atoms": "2 Cl, bonded to 1 Sr, with at least one of those over 0.6 Å above it", "height_over_those_Å": -2.32, "Bader_charge_e": -0.77, "Löwdin_charge_e": -0.61, "Cl–Sr": {"length_Å": 2.948, "ICOHP_eV": -0.89, "ICOBI": 0.13}}, {"atoms": "2 Cl, bonded to 3 Sr, with at least one of those over 0.6 Å above it", "height_over_those_Å": 0.01, "Bader_charge_e": -0.81, "Löwdin_charge_e": -0.72, "Cl–Sr": {"length_Å": 2.95, "range_Å": [2.88, 2.99], "ICOHP_eV": -0.89, "ICOBI": 0.12}}, {"atoms": "1 Cl, bonded to 2 Sr, with at least one of those over 0.6 Å above it", "height_over_those_Å": 0.93, "Bader_charge_e": -0.81, "Löwdin_charge_e": -0.72, "Cl–Sr": {"length_Å": 2.894, "ICOHP_eV": -1.14, "ICOBI": 0.16}}, {"atoms": "1 Cl, bonded to 2 Sr", "height_over_those_Å": 1.97, "Bader_charge_e": -0.83, "Löwdin_charge_e": -0.78, "Cl–Sr": {"length_Å": 2.848, "ICOHP_eV": -1.18, "ICOBI": 0.18}}, {"atoms": "8 H, bonded to 1 O", "height_over_those_Å": 0.44, "Bader_charge_e": 0.6, "Löwdin_charge_e": 0.39, "H–O": {"length_Å": 0.973, "ICOHP_eV": -9.24, "ICOBI": 0.76}}], "lowest_and_highest_added_atom_over_the_starting_top_Å": [-2.12, 3.2], "mean_distance_to_the_nearest_like_added_atom_Å": {"H": 3.21, "Cl": 3.67}, "the_surface's_atoms": [{"atoms": "5 O, bonded to 1 H of the added atoms", "rise_Å": 0.28, "Bader_charge_e": [-1.29, -1.31], "change_of_Löwdin_charge_e": 0.11, "back_bonds_an_atom": {"before": 2.8, "kept": 2.2, "broken": 0.6, "new": {"Sr": 0.4}}, "kept_back_bonds": {"to": "Sr, Ti", "length_Å": [2.292, 2.385], "ICOHP_eV": [-3.05, -1.92], "ICOBI": [0.496, 0.257]}}, {"atoms": "3 lifted O, bonded to 1 H of the added atoms", "rise_Å": 3.23, "Bader_charge_e": [-1.36, -1.25], "change_of_Löwdin_charge_e": 0.23, "back_bonds_an_atom": {"before": 2.3, "kept": 1.0, "broken": 1.3}, "kept_back_bonds": {"to": "Sr", "length_Å": [2.532, 2.516], "ICOHP_eV": [-1.07, -1.1], "ICOBI": [0.141, 0.123]}}, {"atoms": "5 Sr, bonded to 1 Cl of the added atoms", "rise_Å": 0.0, "Bader_charge_e": [1.63, 1.64], "change_of_Löwdin_charge_e": -0.02, "back_bonds_an_atom": {"before": 6.0, "kept": 5.2, "broken": 0.8, "new": {"O": 0.8}}, "kept_back_bonds": {"to": "O", "length_Å": [2.61, 2.671], "ICOHP_eV": [-0.74, -0.63], "ICOBI": [0.095, 0.075]}}, {"atoms": "1 lifted Sr, bonded to 4 Cl of the added atoms", "rise_Å": 4.0, "Bader_charge_e": [1.63, 1.67], "change_of_Löwdin_charge_e": -0.03, "back_bonds_an_atom": {"before": 6.0, "kept": 2.0, "broken": 4.0}, "kept_back_bonds": {"to": "O", "length_Å": [2.532, 2.514], "ICOHP_eV": [-1.04, -1.09], "ICOBI": [0.137, 0.124]}}, {"atoms": "1 lifted Sr, bonded to 5 Cl of the added atoms", "rise_Å": 3.64, "Bader_charge_e": [1.63, 1.66], "change_of_Löwdin_charge_e": -0.05, "back_bonds_an_atom": {"before": 6.0, "kept": 1.0, "broken": 5.0}, "kept_back_bonds": {"to": "O", "length_Å": [2.532, 2.522], "ICOHP_eV": [-1.12, -1.11], "ICOBI": [0.148, 0.121]}}], "broken_back_bonds_in_the_cell": 14}, "levels_eV": {"about": "The edges are the highest filled and lowest empty levels on the mesh, from the vacuum over the top face. The whole slab's are often states of its untreated back, so the upper half's take only levels with a third or more of their weight above about the starting slab's middle, and can jump by 1 eV or more as a level crosses that share. They are a thin slab's, which may be surface states, and aren't the bulk's ionisation energy or electron affinity.", "edges": {"r²SCAN+rVV10": {"before": {"whole_slab": [-4.96, -2.39], "upper_half": [-4.97, -2.39]}, "after": {"whole_slab": [-6.73, -4.46], "upper_half": [-6.73, -4.22]}}, "HSE06": {"before": {"whole_slab": [-5.65, -1.96], "upper_half": [-5.66, -1.96]}, "after": {"whole_slab": [-7.46, -4.05], "upper_half": [-7.46, -3.84]}}}, "rise_of_the_vacuum_level_over_the_held_atoms'_potential": {"r²SCAN+rVV10": 2.1, "RPBE": 2.08, "rev-vdW-DF2": 2.03, "HSE06": 2.12}}, "other_structures": {"others_that_r²SCAN+rVV10_relaxed_to_within_0.01_to_0.2_eV_a_cell": 5, "some_with_other_sites_or_bonds (which needn't be the next lowest)": [{"r²SCAN+rVV10_energy_above_this_one_eV_a_cell": 0.42, "added_atoms": "8 H bonded to 1 O; 4 Cl bonded to 2 Sr; 2 Cl bonded to 1 Sr, with at least one of those over 0.6 Å above it; 2 Cl bonded to 2 Sr, with at least one of those over 0.6 Å above it. Broken bonds of the surface's own: 12. New ones: 2."}, {"r²SCAN+rVV10_energy_above_this_one_eV_a_cell": 2.81, "added_atoms": "6 H bonded to 1 O; 4 Cl bonded to 2 Sr; 2 Cl bonded to 1 H and 1 Sr; 2 Cl bonded to 1 Sr; 2 H bonded to 1 Cl. Broken bonds of the surface's own: 0. New ones: 2."}]}, "structure": {"about": "Relaxed in r²SCAN+rVV10, in Cartesian Å, and without its 68 deepest atoms.", "cell": [[11.005, 0.0, 0.0], [0.0, 11.005, 0.0], [0.0, 0.0, 32.0]], "added": ["Cl 2.58 6.27 18.09", "H 5.83 9.53 17.66", "H 9.85 5.24 17.51", "H 3.92 2.32 15.91", "H 6.24 1.48 15.15", "Cl 2.46 10.35 15.03", "Cl 7.60 10.85 15.03", "Cl 3.98 5.04 14.93", "Cl 7.80 4.63 14.90", "Cl 1.06 6.85 14.82", "Cl 0.33 3.05 13.92", "Cl 5.46 8.24 13.69", "H 8.85 2.79 13.04", "H 5.50 10.49 12.99", "H 10.94 4.95 12.93", "H 3.60 8.24 12.77"], "others": ["O 10.15 4.52 16.94", "O 5.57 9.16 16.81", "Sr 1.56 4.29 16.30", "H 9.45 4.45 16.26", "O 3.01 2.23 16.24", "H 6.18 9.58 16.16", "H 2.75 1.33 16.00", "Sr 3.61 7.82 15.94", "H 6.22 3.02 15.33", "O 5.66 2.27 15.03", "H 0.01 0.69 13.00", "H 7.69 8.26 12.98", "H 2.19 2.74 12.95", "H 5.47 6.20 12.91", "Sr 5.54 2.84 12.51", "O 10.90 10.91 12.44", "O 8.48 8.18 12.43", "Sr 0.07 8.27 12.42", "O 2.99 2.65 12.40", "O 5.35 0.24 12.39", "O 8.16 2.58 12.38", "O 2.72 8.17 12.34", "O 5.46 5.42 12.33", "O 10.76 5.70 12.33", "Sr 2.78 5.51 12.31", "Sr 8.30 10.99 12.29", "Sr 8.21 5.55 12.26", "Sr 2.77 0.02 12.26", "O 1.38 4.18 10.56", "O 6.88 9.68 10.55", "O 1.34 9.60 10.54", "O 6.85 4.10 10.51", "O 9.62 9.63 10.42", "O 1.40 1.33 10.41", "O 1.34 6.88 10.39", "Ti 5.58 10.97 10.39", "O 4.10 4.14 10.39", "Ti 0.06 5.46 10.38", "Ti 8.31 2.77 10.38", "O 6.85 1.37 10.37", "O 6.90 6.85 10.36", "Ti 2.81 8.27 10.35", "Ti 2.79 2.75 10.35", "Ti 0.05 0.02 10.35", "Ti 8.28 8.26 10.34", "O 4.06 9.67 10.33", "Ti 5.55 5.52 10.33", "O 9.55 4.16 10.33", "O 4.11 1.39 10.25", "O 9.61 6.90 10.24", "O 9.59 1.35 10.22", "O 4.08 6.85 10.21"]}, "beyond_DFT": {"method": "The RPA is exact exchange and the random-phase approximation's correlation on PBEsol's orbitals, in our DFT code, as single points without spin on the r²SCAN+rVV10 structures, and rSE adds renormalised single excitations. The slabs have one shifted k-point, or 2×2 where that needed a large correction, and 10 Å or more of vacuum, and the response a cutoff of 200 eV, with our DFT code's own corrections for the mesh and that cutoff. A 2×2 mesh moved three such energies by at most 2%, and six with large corrections by 1 to 22% (about 0.02 eV at most). 400 eV moved three on Si(100) by about 1%. These values haven't been checked against measurements.", "k_mesh": "1×1", "reaction": "HCl(g) → HCl(surface, split or whole)", "mean_from_the_starting_surface_eV": {"RPA": -1.53, "RPA+rSE": -1.56}, "doubts": ["rSE may overbind on a metal with an empty d shell: against 13 measured adsorptions on TiO₂ it did so by a mean 29% (0.23 eV), where the plain RPA erred by 8%."]}, "run_times": ["r²SCAN+rVV10 relaxation of the starting surface in our DFT code, with other functionals' single points, 2 runs (120 atoms): 995 to 2,414 s each on 16 vCPUs (Intel Xeon).", "r²SCAN+rVV10 relaxations of a gas in our DFT code, with other functionals' single points, 3 runs (2 to 3 atoms): 291 to 800 s each on 8 vCPUs (AMD EPYC).", "relaxations with the treatment undone, on the learned potential PET-MAD-S (1.6): 32 s on 16 vCPUs (Intel Xeon 6975P-C).", "HSE06 single points in our DFT code, from r²SCAN+rVV10's states, 2 runs (120 to 136 atoms): 66 to 125 s each on one H100.", "basin hopping on the learned potentials PET-MAD-XS and PET-MAD-S (1.6), 4 runs (136 atoms): 2,889 to 6,574 s each on 16 vCPUs (AMD EPYC, Intel Xeon).", "random changes to structures, with no calculation, 2 runs: 7 to 8 s each on 4 vCPUs (AMD EPYC).", "relaxations with a learned potential, and not DFT, 4 runs (136 atoms): 5 to 42 s each on one shared H100.", "r²SCAN+rVV10 relaxations of a coverage's candidates in our DFT code, with other functionals' single points (136 atoms): 14,868 s on 16 vCPUs (Intel Xeon).", "r²SCAN+rVV10 relaxations of the surfaces that products leave behind, in our DFT code, with other functionals' single points (133 atoms): 2,831 s on 16 vCPUs (AMD EPYC).", "the RPA on PBEsol's orbitals, in our DFT code, 3 runs (2 to 136 atoms): 12 to 85 s each on one H100."]}